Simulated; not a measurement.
{"formula": "Sc6SbS4", "space_group": "Cmcm", "property": "a calculation that gave no result", "of": {"calculation": "a search for hops in a learned potential", "settings": {"ion": "S", "by": "interstitial"}}, "method": {"name": "a search for hops in a learned potential, for the crystal as relaxed in r²SCAN", "program": "UPET 0.3.1, and the DFT code"}, "structure": {"cell": {"a": 3.77, "b": 12.114, "c": 18.675}, "sites": [["Sc", "4a", 0, 0, 0], ["Sc", "4c", 0, 0.1518, 0.25], ["Sc", "8f", 0, 0.2738, 0.5848], ["Sc", "8f", 0, 0.4595, 0.1596], ["Sb", "4c", 0, 0.8327, 0.25], ["S", "8f", 0, 0.0916, 0.1227], ["S", "8f", 0, 0.3615, 0.0409]], "relaxed_in": "r²SCAN", "starting_structure": "a calculated one from the Alexandria database"}, "ground_state": {"method": "r²SCAN", "program": "dft", "energy_above_hull_meV_per_atom": 20, "magnetic_order": "none"}, "notes_on_the_results": {"notes": ["No barrier is given for interstitial S in all three directions, since the search in the learned potential failed to reach the saddle of a hop that may decide the barrier, and a second search, in PET-OMat, gave no sound path either. So DFT had no sound path to calculate. The search ran in the learned potential PET-MAD, in a supercell of 66 atoms that repeats every 8.3 Å, with the crystal's lattice held. The interstitial and its saddles were then relaxed again in a cell of 264 atoms (16.6 Å), whose energies are given. The interstitial can rest in several forms. Form A is at (0.50, 0.09, 0.25), with 4 Sc at 2.37 to 2.41 Å, 3 Sb at 3.08 to 3.51 Å and 4 S at 3.14 Å. Form B, which is 1.02 eV higher, is at (0.00, 0.04, 0.75), with 5 Sc at 2.47 to 2.50 Å, 1 Sb at 2.76 Å and 2 S at 3.05 Å (1 atom of Sb has moved 1.2 Å). Form C, which is 1.29 eV higher, is at (0.00, 0.20, 0.67), with 5 Sc at 2.35 to 2.64 Å and 1 Sb at 2.54 Å (1 atom of Sb has moved 1.1 Å). Form D, which is 1.95 eV higher, is at (0.00, 0.27, 0.16), with 4 Sc at 2.38 to 2.46 Å, 2 Sb at 2.95 Å and 2 S at 2.77 to 2.81 Å. Form E, which is 1.30 eV higher, is a pair of S atoms 2.54 Å apart that share one S2 site. Energies are counted from the interstitial's lowest form. The interstitial's lowest hops are one from form A to form B, of 2.42 Å in the ab plane, with its saddle at 1.70 eV (1.35 in the smaller cell); one from form A to form C, of 2.93 Å in the bc plane, at 1.95 eV; one from form C to form D, of 1.92 Å, at 2.04 eV; one from form B to form C, of 2.46 Å along ⟨021⟩, at 2.50 eV; one from form A to form D, in which 2 atoms move, but not in step, by 3.03 and 2.32 Å, at 2.62 eV in the smaller cell. A saddle that is given only for the smaller cell couldn't be followed into the larger. Of 42 candidate hops, 26 were followed to a saddle, and 8 of those proved to be several hops in a row. The search dropped 7 of the 42 beforehand, for lying over about 5 eV halfway or for sliding to another resting place. As the potential relaxes them, without DFT, the hops that it followed to a saddle cross the crystal in all three directions at 3.85 eV, which is at best an upper limit. That figure doesn't count as a value. Halfway along, and roughly relaxed by the potential in the smaller cell, one hop whose saddle wasn't reached lies at 0.74 eV (though its saddle is probably over 3.34). The search broke down there, so that is no result. Every barrier, place, length and energy here, but the perfect crystal's, comes from structures that the learned potential relaxed and DFT didn't. The potential's own figures are also in doubt, since the top of a hop that may decide the barrier changes from 1.35 to 1.70 eV between supercells of 66 and 264 atoms. Fixed settings of the search for hops, unless a run says otherwise: BFGS relaxes the defect's forms to 0.015 eV/Å or for 150 steps, whichever comes first. Each hop is first relaxed halfway along, in up to 5 of the roomiest ways past the atoms in between. Only hops that may bear on a barrier, and a few more, get a band, by one of those ways. Another way gets one only if its middle lies below that band's top, so a lower way can be missed. A band starts with 5 to 9 images between its ends, and has springs of 1 eV/Å² and the improved tangent. FIRE moves it to 0.3 eV/Å or for 25 steps, and then, with its top image climbing and looser limits for the others, to 0.04 eV/Å or for 80 steps. A band that passes a resting place is split there. A top image that hasn't settled is then moved on its own, by BFGS. A hop is given up if its ends relax to other places, if over 0.12 eV/Å is left on its top image, or if an atom jumps over 2.2 Å between images. In a larger cell BFGS relaxes each form and saddle to 0.01 eV/Å or for 110 steps, with a saddle kept from moving along its unstable mode, or along its band if none is found. It counts as lost there if its fastest atom's distance to one of its 4 nearest neighbours changes by over 0.3 Å. Any band still running 120 minutes into the search is stopped, and so is any relaxation at 180 minutes. Fixed settings of the denser bands in PET-MAD: up to 12 hops that still have no saddle, and may decide the easiest path or the barrier that was asked for, get such bands from two starts, and keep the lower. Those have 7 to 35 images between their ends, whatever number the run has set, and springs of 5 eV/Å². FIRE moves them whole for up to 250 steps, and only then do their top images climb, by BFGS. They are given up 220 minutes into the search, and in this potential the search's other two limits on time are 180 minutes longer than usual. Within one search, any second potential only recalculates the energies, with no atom moved, and its figures aren't given here."]}, "run_times": {"this_calculation": ["The learned potential PET-MAD, relaxations and nudged elastic bands for an interstitial's hops, then single points of the smaller cell in PET-OMat (67 atoms, at least 26 paths, minima and saddles relaxed again with 265 atoms): 1.9 h on 16 vCPUs (AMD EPYC).", "The learned potential PET-OMat, relaxations and nudged elastic bands for an interstitial's hops, then single points of the smaller cell in PET-MAD (67 atoms, at least 3 paths, minima and saddles relaxed again with 265 atoms): 78 min on 16 vCPUs (AMD EPYC).", "Together these used 51 vCPU-hours."]}}